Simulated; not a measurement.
{"formula": "La3Mg7Pd4", "space_group": "C2/m", "property": "electric field gradients and quadrupole couplings", "method": {"name": "r²SCAN", "program": "our DFT code", "known_error": "In our tests on 74 crystals, 83 quadrupole couplings of various elements lay typically 10% from the measured ones, and within 25% four times in five, though small ones can be far off."}, "notes": ["The gradients are for atoms at rest. Vzz is the tensor's principal value of largest size. A coupling is the size of eQVzz/h, for the isotope's tabulated quadrupole moment Q (Stone, IAEA, INDC(NDS)-0833, 2021). A site's number counts its element's sites in the structure's order."], "caution": "Some of these results are doubtful; see the notes after them.", "structure": {"cell": {"a": 16.479, "b": 4.353, "c": 10.591, "beta": 123.11}, "sites": [["La", "2a", 0, 0, 0], ["La", "4i", 0.3027, 0, 0.287], ["Mg", "2c", 0, 0, 0.5], ["Mg", "4i", 0.1672, 0, 0.4317], ["Mg", "4i", 0.3214, 0, 0.9893], ["Mg", "4i", 0.4866, 0, 0.7023], ["Pd", "4i", 0.11, 0, 0.8227], ["Pd", "4i", 0.3369, 0, 0.737]], "relaxed_in": "r²SCAN", "starting_structure": "a calculated one from the Alexandria database"}, "values": {"sites": {"La1": {"Vzz_1e21_V_per_m2": -4.9, "asymmetry": 0.22, "Vzz_axis": "at 82° to its shortest bond (to Pd)", "isotope": "139La", "quadrupole_coupling_size_MHz": 24.4, "highest_NQR_line_MHz": 5.21}, "La2": {"Vzz_1e21_V_per_m2": 8.59, "asymmetry": 0.76, "Vzz_axis": "at 90° to its shortest bond (to Pd)", "isotope": "139La", "quadrupole_coupling_size_MHz": 42.8, "highest_NQR_line_MHz": 8.6}, "Mg1": {"Vzz_1e21_V_per_m2": -1.31, "asymmetry": 0.16, "isotope": "25Mg", "quadrupole_coupling_size_MHz": 6.3, "highest_NQR_line_MHz": 1.88}, "Mg2": {"Vzz_1e21_V_per_m2": 0.96, "asymmetry": 0.11, "isotope": "25Mg", "quadrupole_coupling_size_MHz": 4.64, "highest_NQR_line_MHz": 1.39}, "Mg3": {"Vzz_1e21_V_per_m2": -0.59, "asymmetry": 0.3, "isotope": "25Mg", "quadrupole_coupling_size_MHz": 2.85, "highest_NQR_line_MHz": 0.842}, "Mg4": {"Vzz_1e21_V_per_m2": -0.67, "asymmetry": 0.84, "isotope": "25Mg", "quadrupole_coupling_size_MHz": 3.24, "highest_NQR_line_MHz": 0.882}, "Pd1": {"Vzz_1e21_V_per_m2": 8.15, "asymmetry": 0.64, "isotope": "105Pd", "quadrupole_coupling_size_MHz": 130, "highest_NQR_line_MHz": 36.5}, "Pd2": {"Vzz_1e21_V_per_m2": -8.25, "asymmetry": 0.13, "isotope": "105Pd", "quadrupole_coupling_size_MHz": 132, "highest_NQR_line_MHz": 39.3}}}, "ground_state": {"method": "r²SCAN", "program": "our DFT code", "energy_above_hull_meV_per_atom": 39, "magnetic_order": "none"}, "notes_on_the_results": {"notes": ["The gradient at Pd1 and Pd2 is what is left of large parts that cancel. In our repeats of gradients over 0.3 × 10²¹ V/m² that passed our other checks, our DFT code's and VASP's sizes differed by over a quarter at 3 of 36 sites of Pd and 12 of 55 of Pt.", "At Mg1, Mg2, Mg3, Mg4, Pd1 and Pd2, a coarser mesh of k-points may change the gradient by up to a quarter, or by 0.04 × 10²¹ V/m² where it is small.", "Where the asymmetry is near 1, Vzz's sign and axis say little."]}, "run_times": {"this_property": ["Our DFT code, r²SCAN single point with electric field gradients, 2 runs (14 atoms): 15 s (288 k-points) and 36 s (648 k-points) on 16 vCPUs (AMD EPYC)."]}}